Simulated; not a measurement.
{"formula": "TiSn9O20", "space_group": "C2/m", "property": "elastic stiffness", "method": {"name": "r²SCAN, from the stresses under strains of about 1% with the atoms relaxed, at 0 K", "program": "dft", "known_error": "In our tests of r²SCAN on semiconductors and insulators without moments, the bulk modulus was typically 6% from the measured one (167 crystals), and the shear modulus 4%, mostly too high (57)."}, "notes": ["The constants are the independent ones, in Voigt's notation, with x along a and y in the plane of a and b.", "The first three moduli are a polycrystal's, as Hill's means of Reuss's and Voigt's bounds, and they give the sound speeds and the Debye temperature. The hydrostatic bulk modulus is a single crystal's, in the limit of zero pressure. The minimum conductivity is Cahill's estimate of what vibrations alone would carry in the same solid fully disordered, at high temperature, and isn't the crystal's.", "An elastically stable crystal can still have unstable vibrations.", "The values leave out spin–orbit coupling.", "The remaining notes are on the crystal's structure and ground state.", "The gap in r²SCAN is typically 20 to 30% too narrow, by our tests."], "structure": {"cell": {"a": 14.379, "b": 6.705, "c": 7.425, "beta": 92.48}, "sites": [["Ti", "2a", 0, 0, 0], ["Sn", "2c", 0, 0, 0.5], ["Sn", "4i", 0.1976, 0, 0.1988], ["Sn", "4i", 0.1994, 0, 0.7015], ["Sn", "4i", 0.3992, 0, 0.4013], ["Sn", "4i", 0.4012, 0, 0.9022], ["O", "4g", 0, 0.2987, 0], ["O", "4i", 0.0565, 0, 0.2469], ["O", "4i", 0.1329, 0, 0.9428], ["O", "4i", 0.2599, 0, 0.4554], ["O", "4i", 0.338, 0, 0.1451], ["O", "4i", 0.4618, 0, 0.6567], ["O", "8j", 0.1009, 0.1946, 0.5952], ["O", "8j", 0.1999, 0.3056, 0.1976]], "relaxed_in": "r²SCAN", "starting_structure": "a calculated one from the Materials Project"}, "values": {"bulk_modulus_GPa": 210, "shear_modulus_GPa": 99.9, "young_modulus_GPa": 259, "poisson_ratio": 0.29, "elastically_stable": true, "elastic_constants_GPa": {"C11": 409, "C12": 123, "C13": 180, "C22": 427, "C23": 41.6, "C33": 399, "C44": 54.5, "C55": 127, "C66": 90.3, "C15": 22.2, "C25": 59.0, "C35": -15.0, "C46": 26.3}, "density_g_per_cm3": 6.67, "hydrostatic_bulk_modulus_GPa": 206, "bulk_modulus_bounds_GPa": [206, 214], "shear_modulus_bounds_GPa": [86.2, 114], "universal_anisotropy_index": 1.6, "bulk_over_shear_modulus": 2.1, "young_moduli_along_x_y_z_GPa": [301, 368, 314], "linear_compressibilities_along_x_y_z_per_TPa": [1.13, 1.97, 1.76], "longitudinal_sound_speed_km_per_s": 7.17, "transverse_sound_speed_km_per_s": 3.87, "mean_sound_speed_km_per_s": 4.32, "debye_temperature_K": 563, "minimum_lattice_thermal_conductivity_W_per_m_K": 1.6}, "ground_state": {"method": "r²SCAN", "program": "dft", "energy_above_hull_meV_per_atom": 11, "magnetic_order": "none"}, "run_times": {"this_property": ["r²SCAN relaxation in a fixed cell for the elastic constants, 2 runs (30 atoms, 50 k-points, 4 steps): 42 s to 2.5 min each on 4 vCPUs (AMD EPYC).", "r²SCAN relaxation in a fixed cell for the elastic constants, 4 runs (30 atoms, 50 k-points): from 3 s (2 steps) to 4 s (4 steps) on one H100 GPU, summing to 15 s.", "r²SCAN relaxation in a fixed cell for the elastic constants, 3 runs (30 atoms, 50 k-points, 4 steps): 19 to 31 s each on 16 vCPUs, summing to 71 s.", "Together these used 32 vCPU-minutes and 15 s of an H100."]}}